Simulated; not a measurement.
{"formula": "Hf4ZnC2N", "space_group": "R-3m", "property": "relaxed structure and formation energy", "method": {"name": "r²SCAN", "program": "dft", "known_error": "On alloys and other crystals with few anions or none in our tests, it missed measured formation enthalpies by 0.05 eV per atom and volumes by 1.5% on average. Its competing phases and elements may have used any of our builds. Put on one zero, their energies agreed within 0.13 meV per atom in nine of ten, but about one magnetic run in fifty ended in another state."}, "notes": ["A learned potential took the relaxation's first steps, and DFT finished it. No distortion of lower symmetry was looked for, except any that an order of spins or orbitals brings, so the crystal may be unstable against one.", "The values with spin–orbit coupling rest on a further run, with no atom moved. All the others leave it out.", "The hull is built from a list of measured and predicted phases of these elements, in the same method. Most of those were relaxed by a learned potential and then loosely by DFT, which in a few left the potential's cell as it was.", "In our tests the cohesive energies of 22 transition metals missed by 0.4 eV per atom on average, and a compound carries its elements' errors in proportion.", "The states at the Fermi level are averaged over about 0.1 eV.", "A label such as Hf1 counts that element's sites, in the structure's order.", "The formation energy is relative to hcp Hf, hcp Zn, graphite and N₂ molecules.", "Our list of phases has no other structure of this formula, so none was compared."], "structure": {"cell": {"a": 3.25, "c": 36.529}, "sites": [["Hf", "6c", 0, 0, 0.1295], ["Hf", "6c", 0, 0, 0.3923], ["Zn", "3a", 0, 0, 0], ["C", "6c", 0, 0, 0.2392], ["N", "3b", 0, 0, 0.5]], "relaxed_in": "r²SCAN", "before_relaxation": {"source": "a calculated one, made by putting other elements into a structure from the Materials Project or the Crystallography Open Database and relaxing it with the learned potential PET-OMat", "space_group": "R-3m", "cell": {"a": 3.259, "c": 36.915}, "sites": [["Hf", "6c", 0, 0, 0.1303], ["Hf", "6c", 0, 0, 0.394], ["Zn", "3a", 0, 0, 0], ["C", "6c", 0, 0, 0.2386], ["N", "3b", 0, 0, 0.5]]}}, "values": {"formation_energy_eV_per_atom": -1.114, "energy_above_hull_meV_per_atom": 31, "cohesive_energy_eV_per_atom": 6.98, "band_gap_eV": 0.0, "states_at_fermi_level_per_eV_per_atom": 0.23, "unenhanced_sommerfeld_coefficient_mJ_per_K2_per_mol_of_atoms": 0.53, "density_g_per_cm3": 12.18, "volume_Å3_per_atom": 13.93, "magnetic_order": "none", "formation_energy_with_spin_orbit_eV_per_atom": -1.113, "band_gap_with_spin_orbit_eV": 0.0, "states_at_fermi_level_with_spin_orbit_per_eV_per_atom": 0.23, "dimensions_of_bonding": 3, "is_polar": false, "nearest_neighbours_Å": {"Hf–C": 2.27, "Hf–N": 2.32, "Hf–Zn": 2.86}, "neighbours": {"Hf1": "3 C at 2.28 Å, 3 N at 2.32 Å and 12 Hf (3 at 3.19, 6 at 3.25 and 3 at 3.30 Å) [HfC₃N₃ octahedron]", "Hf2": "3 C at 2.27 Å, 3 Zn at 2.86 Å and 9 Hf (3 at 3.19 and 6 at 3.25 Å)", "Zn": "6 Hf at 2.86 Å and 6 Zn at 3.25 Å [cuboctahedron]", "C": "6 Hf (3 at 2.27 and 3 at 2.28 Å)", "N": "6 Hf at 2.32 Å"}, "lowest_mixture_of_other_formulas": [{"formula": "Hf3C2N", "space_group": "Immm", "share_of_atoms": 0.583, "formation_energy_eV_per_atom": -1.428, "structure_is_from": "Alexandria"}, {"formula": "Hf3Zn3C", "space_group": "Fd-3m", "share_of_atoms": 0.227, "formation_energy_eV_per_atom": -0.543, "structure_is_from": "the Materials Project"}, {"formula": "Hf3ZnN", "space_group": "Cmcm", "share_of_atoms": 0.139, "formation_energy_eV_per_atom": -0.98, "structure_is_from": "the Materials Project"}, {"formula": "Hf6C5", "space_group": "C2/m", "share_of_atoms": 0.051, "formation_energy_eV_per_atom": -1.04, "structure_is_from": "Alexandria"}], "energy_above_that_mixture_meV_per_atom": 31}, "notes_on_the_results": {"notes": ["Through its 3 C and 3 N, Hf1 shares edges with 12 Hf, and corners with 6 Hf (Hf–C/N–Hf 180°). Through its 3 C, Hf2 shares edges with 3 Hf, and corners with 9 Hf (Hf–C–Hf 91 to 180°). That count leaves out Zn.", "No lower state came from starting with parallel spins."]}, "run_times": {"relaxation_and_ground_state": ["r²SCAN single point, 5 runs (8 atoms): from 7 s (289 k-points, light settings) to 17 s (1,024 k-points) on 4 vCPUs (AMD EPYC), summing to 56 s.", "r²SCAN relaxation (8 atoms, 361 k-points, 5 steps): 17 s on 4 vCPUs (AMD EPYC).", "r²SCAN single point with band energies (8 atoms, 432 k-points, bands at 208 k-points): 8 s on 16 vCPUs (AMD EPYC).", "r²SCAN single point with density of states (8 atoms, 196 k-points, 1,568-point k-mesh for the density of states): 16 s on 4 vCPUs (AMD EPYC).", "r²SCAN+SOC single point with density of states (8 atoms, 196 k-points, 1,568-point k-mesh for the density of states): 21 s on 16 vCPUs (AMD EPYC).", "Together these used 14 vCPU-minutes."]}}